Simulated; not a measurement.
{"formula": "C8H2O4Cl4", "space_group": "P2_1/c", "property": "relaxed structure and formation energy", "method": {"name": "r²SCAN+rVV10", "program": "dft", "known_error": "On molecular and organic crystals with hydrogen in our tests, none with a Hubbard U, it put 14 formation energies 0.1 eV per atom below their measured enthalpies, and made volumes 5% too small, on average. Its competing phases and elements may have used any of our builds. Put on one zero, their energies agreed within 0.13 meV per atom in nine of ten, but about one magnetic run in fifty ended in another state."}, "notes": ["The hull is built from a list of measured and predicted phases of these elements, in the same method. Most of those were relaxed by a learned potential and then loosely by DFT, which in a few left the potential's cell as it was.", "The cohesive energy is relative to free atoms, and not to free molecules.", "A label such as C1 counts that element's sites, in the structure's order.", "The formation energy is relative to graphite, H₂ molecules, O₂ molecules and Cl₂ molecules.", "Our list of phases has no other structure of this formula, so none was compared.", "In a crystal of molecules, the gap in r²SCAN+rVV10 was typically 35 to 45% narrower than by G₀W₀ in our tests."], "caution": "Some of these results are doubtful; see the notes after them.", "structure": {"cell": {"a": 5.561, "b": 7.096, "c": 12.695, "beta": 104.28}, "sites": [["C", "4e", 0.0019, 0.1411, 0.0772], ["C", "4e", 0.0034, 0.2103, 0.6614], ["C", "4e", 0.1962, 0.6274, 0.5145], ["C", "4e", 0.1975, 0.0132, 0.0916], ["H", "4e", 0.0088, 0.558, 0.1827], ["O", "4e", 0.0044, 0.7478, 0.7455], ["O", "4e", 0.015, 0.0393, 0.6254], ["Cl", "4e", 0.4429, 0.7209, 0.0308], ["Cl", "4e", 0.4442, 0.0341, 0.2026]], "relaxed_in": "r²SCAN+rVV10", "before_relaxation": {"source": "a measured one from the Crystallography Open Database", "space_group": "P2_1/c", "cell": {"a": 5.985, "b": 7.035, "c": 13, "beta": 106.23}, "sites": [["C", "4e", 0.0013, 0.1411, 0.0758], ["C", "4e", 0.0025, 0.2093, 0.6594], ["C", "4e", 0.1899, 0.6215, 0.5138], ["C", "4e", 0.1913, 0.0194, 0.0896], ["H", "4e", 0.019, 0.5395, 0.1724], ["O", "4e", 0.0182, 0.7457, 0.7529], ["O", "4e", 0.0294, 0.0376, 0.6266], ["Cl", "4e", 0.4269, 0.7307, 0.0295], ["Cl", "4e", 0.4278, 0.0464, 0.1997]]}}, "values": {"formation_energy_eV_per_atom": -0.502, "energy_above_hull_meV_per_atom": 144, "cohesive_energy_eV_per_atom": 5.11, "band_gap_eV": 3.33, "gap_is_direct": false, "least_direct_gap_eV": 3.45, "density_g_per_cm3": 2.08, "volume_Å3_per_atom": 13.49, "magnetic_order": "none", "dimensions_of_bonding": 0, "is_polar": false, "nearest_neighbours_Å": {"H–O": 1.01, "C–O": 1.22, "C–C": 1.39, "C–Cl": 1.71}, "neighbours": {"C1": "3 C (2 at 1.39 and 1 at 1.50 Å)", "C2": "2 O at 1.22 and 1.30 Å (124° apart) and 1 C at 1.50 Å", "C3 and C4": "2 C at 1.39 to 1.40 Å (120° apart) and 1 Cl at 1.71 to 1.72 Å", "H": "1 O at 1.01 Å, facing 1 O at 1.60 Å (O–H···O 163°)", "O1": "1 C at 1.22 Å", "O2": "1 H at 1.01 Å and 1 C at 1.30 Å", "Cl1 and Cl2": "1 C at 1.71 to 1.72 Å"}, "lowest_mixture_of_other_formulas": [{"formula": "CO2", "space_group": "Pa-3", "share_of_atoms": 0.333, "formation_energy_eV_per_atom": -1.384, "structure_is_from": "the Materials Project"}, {"formula": "C", "share_of_atoms": 0.296}, {"formula": "HCl", "space_group": "Cmc2_1", "share_of_atoms": 0.222, "formation_energy_eV_per_atom": -0.632, "structure_is_from": "the Materials Project"}, {"formula": "C2Cl6", "space_group": "Pnma", "share_of_atoms": 0.148, "formation_energy_eV_per_atom": -0.301, "structure_is_from": "the Materials Project"}], "energy_above_that_mixture_meV_per_atom": 144}, "measured": ["Measured at an unlisted temperature: a = 5.985 Å, b = 7.035 Å, c = 13.000 Å and β = 106.23° (Acta Crystallographica E, 2007; COD 2216837). The relaxed volume is 7.6% smaller. In the measured cell, the relaxed fractional coordinates put every atom but H within 0.13 Å of its measured place, and every H within 0.21 Å. A measured place of H is often rough, above all where it was found with X-rays, which hardly see H and put it too near the atom that it is bonded to.", "Measured: volume 14.60 Å³/atom (296 K, diffraction)."], "notes_on_the_results": {"notes": ["DFT reaches this structure both by itself and after a learned potential has taken the relaxation's first steps. No distortion of lower symmetry was looked for, except any that an order of spins or orbitals brings, so the crystal may be unstable against one.", "Its volume ends 8% smaller and its cell's a ends 7% shorter than in the measured structure from which it began. The calculation leaves out thermal and zero-point expansion.", "The strongest bonds, judged by their lengths, form separate C₈H₂O₄Cl₄ groups, and the shortest contact between those is H–O at 1.60 Å. Between atoms other than H it is O–O at 2.58 Å.", "No moments survive from a start with parallel spins.", "The band gap is indirect, from the zone-boundary point k = (0, 0, 0.5) to the zone-boundary point k = (0.5, 0.5, 0). The least direct gap lies at Γ. Here k is in the reciprocal axes of the conventional cell."]}, "run_times": {"relaxation_and_ground_state": ["The learned potential PET-MAD, first guess at the structure, which DFT may not use (36 atoms): 15 s on 4 vCPUs (AMD EPYC).", "r²SCAN+rVV10 single point, 2 runs (36 atoms, 24 k-points, spin-polarised): 11 to 12 s each on 16 vCPUs (AMD EPYC).", "r²SCAN+rVV10 relaxation, 5 runs (36 atoms): from 8 s (24 k-points, 2 steps) to 20 s (24 k-points, 12 steps) on 16 vCPUs (AMD EPYC), summing to 74 s.", "r²SCAN+rVV10 single point with band energies, 2 runs (36 atoms, 24 k-points): 10 s (bands at 31 k-points) and 19 s (bands at 76 k-points) on 16 vCPUs (AMD EPYC).", "Together these used 35 vCPU-minutes."]}}